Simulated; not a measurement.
{"step": "Ti(CH3CH(CH3)O)3(CH3C(CH3)O)* → Ti(CH3CH(CH3)O)3* + CH3C(CH3)O*", "face": "TiN(100)", "about": "Part of a network of reactions for the thermal atomic layer deposition of TiN on itself. The slab was cut from the crystal at rev-vdW-DF2's lattice (a = 4.230 Å), and is 6.4 Å thick, with its lowest 50% of atoms held and N and Ti outermost. In rev-vdW-DF2 it had the lowest surface energy of 6 endings with the film's own formula, of 6 low-index faces that aren't polar, each in its smallest cell. In rev-vdW-DF2's tests of this slab with Cl, CO and an adatom, a finer k-mesh than the energies' moved an energy of adsorption by up to 0.03 eV (1.4%), a wider cell (where the site was the same) by 0.010 eV (0.5%), and more held layers by 0.12 eV (6.2%), where the percentages are of those energies' mean size. Its low work function can bring the program's warning of density in the vacuum, but 7.5 Å more vacuum moved the energies of NH₃, NH₂ and Br by under 0.001 eV (0.1% of their binding). Vibrations are taken on a rigid slab, so by the reduced mass the stretch of a bond to one of its N, other than H's, can be a quarter or more too low.", "method": "Plane-wave PAW DFT in our DFT code. rev-vdW-DF2 made the structures and vibrations, from starts that learned potentials proposed, and r²SCAN+rVV10, optB88-vdW and RPBE are single points on those structures. optB88-vdW is close kin to rev-vdW-DF2, so their agreement shows little, and RPBE has no dispersion, so it binds large fragments too weakly. A star marks what is adsorbed. Each fragment is alone in its cell on a clean face, where a film that grows is crowded and rough. Energies are electronic, with no zero-point energy unless they say so. The slab is Ti60N60, with its lowest 60 atoms held, in a cell of 1.34 nm² by 25 Å, with a dipole correction. Its k-mesh is 2×2 shifted for structures and 2×2 shifted for energies, which are extrapolated from a Gaussian smearing of 0.2 eV. Each energy had a search for lower electronic states. rev-vdW-DF2's also tested for a magnet, and the other methods have spin only where it found one. Wavenumbers are with the slab held still, so by the reduced mass the stretch of a bond to one of its atoms is too low, by up to about half where that atom is much the lighter. Reactants and products are each at their lowest found, and apart, from runs that aren't among those timed here. Atoms count as bonded within 1.22 times the sum of their covalent radii plus 0.1 Å, and hollows of different stacking aren't told apart.", "search": "The learned potential PET-MAD began 18 scans and 40 guesses with the bonds half made, and refined the lowest, which it also tried at 24 other places. Another learned potential climbed from 32 copies of the lowest tops. DFT tried 4 of the lowest paths, and a lower one may exist. Moves between sites and conformers are taken to be faster than the step. One calculator jumped between all these structures, which is the likely cause of any warning on its trajectory's energy.", "known_errors": ["Against 15 barriers of small molecules on Ru, Rh, Ir and NiAl, derived from measurements (three are those of functionals that match molecular beams, one of them RPBE), the mean absolute error was 0.41 eV (46% of the mean size) in rev-vdW-DF2, 0.50 (55%) in r²SCAN+rVV10, 0.35 (39%) in optB88-vdW and 0.16 (18%) in RPBE. On average rev-vdW-DF2 put the 7 from the gas 0.56 eV (77%) too low, the 5 splittings on the surface 0.29 eV (31%) too low and the 3 recombinations 0.28 eV (22%) too high. In rev-vdW-DF2, 29 differences between them of over 0.2 eV (0.87 on average) were 58% off, and 86% had the right sign. So rev-vdW-DF2 missed our pass mark (0.2 eV and 25%, with differences under 50% off and 85% right in sign). RPBE met it. Trends between faces are barely tested. No measured case had a halogen, a precursor or a large ligand, or was on Mo or a silicide.", "In all 26 whole reactions that were checked against tabulated enthalpies (of metal halides, carbonyls and RuO₄), all four methods put the way from the gaseous precursor to the film too far uphill, by a mean 1.6 to 1.9 eV a molecule (47% to 57% of the mean size). Their spread doesn't show this error, and how it's shared among the steps is unknown.", "A random 162 steps were searched again on PET-MAD alone, about three times as hard and from another seed. In rev-vdW-DF2 its top was over 0.1 eV lower (about 14% of a typical barrier) in 24, and that much higher in 11. Only 10 of the lower ones were converged saddles that lead to the products, and those were at most 0.5 eV lower.", "As a test of the program alone, VASP made r²SCAN+rVV10 single points on the same structures for 1099 steps of smaller fragments without spin. Its barriers differed from our DFT code's by a mean 0.004 eV (0.6% of their mean size), and by at most 0.03."], "outcome": "The top is a saddle that was converged on DFT's forces, with a negative curvature along its mode. DFT relaxations from its two sides gave the structures before and after it. Those could stop at 0.05 eV/Å, so either may be a shelf and no true minimum.", "top_above_the_reactants_eV": {"rev-vdW-DF2": 1.61, "r²SCAN+rVV10": 1.95, "optB88-vdW": 1.63, "RPBE": 0.99, "range": "0.96 eV, 62% of their mean size (0.34 eV without RPBE)"}, "reaction_energy_eV": {"rev-vdW-DF2": 1.23, "r²SCAN+rVV10": 1.44, "optB88-vdW": 1.28, "RPBE": 0.21, "range": "1.23 eV, 118% of their mean size (0.21 eV without RPBE)", "signs": "agree"}, "rates": {"about": "By transition-state theory, at kT/h over the highest in free energy of the top and the two sides, with no tunnelling, diffusion or count of equivalent paths. Where two fragments meet, a constant is per site, and is to be multiplied by both coverages. The adsorbate's atoms vibrate harmonically on a rigid slab, with imaginary modes and those under 50 cm⁻¹ raised to that, which understates the entropy of what is loosely bound.", "°C": [200, 300, 400], "forward": {"rev-vdW-DF2_zero_point_change_to_the_top_eV": -0.07, "rev-vdW-DF2_prefactor_over_the_top_at_300_°C_per_s": "4.0e+15", "log10_rate_constant_per_s": {"rev-vdW-DF2": [-0.9, 2.1, 4.2], "r²SCAN+rVV10": [-4.6, -0.9, 1.6], "optB88-vdW": [-1.2, 1.9, 4.0], "RPBE": [5.7, 7.6, 8.9], "range": [10.3, 8.5, 7.3], "range_without_RPBE": [3.7, 3.0, 2.6]}}, "backward": {"rev-vdW-DF2_zero_point_change_to_the_top_eV": -0.01, "rev-vdW-DF2_prefactor_over_the_top_at_300_°C_per_s": "6.4e+12", "log10_rate_constant_per_s": {"rev-vdW-DF2": [8.8, 9.5, 10.1], "r²SCAN+rVV10": [7.4, 8.4, 9.1], "optB88-vdW": [9.1, 9.8, 10.3], "RPBE": [4.6, 6.1, 7.1], "range": [4.5, 3.7, 3.2], "range_without_RPBE": [1.7, 1.4, 1.2]}}}, "in_rev-vdW-DF2": {"apart": {"Ti(CH3CH(CH3)O)3(CH3C(CH3)O)*": "Ti to 1 N and 4 Ti; O to 1 Ti (×3); C to 1 Ti", "Ti(CH3CH(CH3)O)3*": "Ti to 1 N and 4 Ti; O to 1 Ti (×2)", "CH3C(CH3)O*": "C to 1 Ti; O to 1 Ti"}, "along_the_path": {"before": {"eV_against_the_top_on_the_structures_mesh": -1.44, "parting_Ti1–O44_Å": 1.93, "bonded": "Ti to 1 N and 4 Ti; O to 1 Ti (×4); C to 1 Ti"}, "top": {"eV_against_the_top_on_the_structures_mesh": 0.0, "parting_Ti1–O44_Å": 3.95, "bonded": "Ti to 1 N and 4 Ti; O to 1 Ti (×4)"}, "after": {"eV_against_the_top_on_the_structures_mesh": -0.32, "parting_Ti1–O44_Å": 5.21, "bonded": "Ti to 1 N and 4 Ti; O to 1 Ti (×4)"}}, "at_the_top": {"bonds_to_the_slab_Å": {"Ti1–N(s)": [1.93], "Ti1–Ti(s)": [2.69, 2.94, 2.96, 3.3], "O12–Ti(s)": [2.14], "O23–Ti(s)": [2.21], "O34–Ti(s)": [2.2], "O44–Ti(s)": [2.52]}, "own_bonds_Å": {"C2–C6": 1.53, "C6–C8": 1.53, "Ti1–O12": 1.91, "C6–O12": 1.43, "C13–C17": 1.53, "C17–C19": 1.52, "Ti1–O23": 1.95, "C17–O23": 1.43, "C24–C28": 1.52, "C28–C30": 1.53, "Ti1–O34": 1.94, "C28–O34": 1.42, "C35–C39": 1.5, "C39–C40": 1.5, "C39–O44": 1.25}, "bader_charge_e": -0.51, "bader_charges_e": {"Ti1": 1.76, "C2": 0.02, "C6": 0.53, "C8": 0.01, "O12": -1.15, "C13": 0.01, "C17": 0.53, "C19": 0.02, "O23": -1.18, "C24": 0.01, "C28": 0.53, "C30": 0.01, "O34": -1.19, "C35": -0.02, "C39": 0.85, "C40": -0.01, "O44": -1.16}, "work_function_eV": {"clean": 3.18, "with_it": 2.21}, "d_band_centre_of_the_bonded_atoms_when_clean_eV": 0.79, "largest_move_of_a_slab_atom_Å": 0.16, "wavenumbers_cm-1": "30i 52 53 57 60 66 68 76 85 88 96 100 103 107 117 121 123 133 140 148 153 173 178 198 224 229 235 259 269 271 296 320 329 343 344 380 397 403 406 415 435 490 492 511 526 551 597 776 819 825 827 865 885 892 893 905 906 908 909 935 939 952 1021 1029 1092 1099 1107 1108 1113 1113 1142 1144 1147 1219 1297 1298 1305 1306 1312 1321 1323 1324 1329 1331 1332 1343 1348 1349 1397 1406 1411 1414 1418 1421 1424 1427 1430 1432 1437 1438 1443 1452 1455 1465 1524 2821 2844 2855 2882 2888 2896 2921 2923 2926 2929 2930 2933 2974 2978 2986 2990 2992 2996 2996 3002 3004 3006 3007 3007 3011 3020 3037", "structure_Å": "Ti1 0.00 0.00 1.93; C2 -2.59 -2.78 3.49; H3 -3.13 -1.83 3.62; H4 -2.74 -3.38 4.40; H5 -3.04 -3.31 2.63; C6 -1.11 -2.52 3.23; H7 -0.68 -2.02 4.12; C8 -0.31 -3.79 2.98; H9 0.70 -3.55 2.64; H10 -0.82 -4.43 2.23; H11 -0.24 -4.40 3.90; O12 -0.99 -1.62 2.13; C13 -1.73 1.10 4.53; H14 -0.80 1.62 4.80; H15 -2.46 1.24 5.35; H16 -1.53 0.02 4.47; C17 -2.28 1.63 3.21; H18 -3.22 1.08 2.96; C19 -2.60 3.12 3.30; H20 -3.05 3.47 2.36; H21 -1.68 3.70 3.50; H22 -3.31 3.32 4.12; O23 -1.34 1.39 2.17; C24 3.40 -1.91 3.46; H25 2.61 -2.54 3.90; H26 4.24 -1.85 4.16; H27 3.75 -2.39 2.53; C28 2.85 -0.52 3.14; H29 3.66 0.11 2.72; C30 2.30 0.17 4.39; H31 1.51 -0.45 4.85; H32 1.89 1.16 4.14; H33 3.09 0.31 5.15; O34 1.83 -0.61 2.16; C35 1.55 4.05 3.38; H36 1.42 5.11 3.11; H37 0.74 3.46 2.92; H38 1.46 4.00 4.49; C39 2.89 3.54 2.93; C40 4.12 4.14 3.54; H41 4.36 3.60 4.47; H42 3.98 5.20 3.80; H43 4.98 4.04 2.85; O44 2.97 2.60 2.11; Ti(s) 2.03 -0.83 -0.02; Ti(s) -0.97 -1.59 -0.01; Ti(s) -1.69 1.44 -0.02; Ti(s) 1.34 2.20 -0.14; N(s) 0.17 0.31 0.03; Ti(s) 4.15 2.83 -0.10"}}, "notes": ["Whatever has over nine atoms other than H is in a wider cell than the rest. Each energy is taken against its own cell's clean slab."], "run_times": ["a search for a fragment's poses with the learned potential PET-MAD (164 atoms): 3,131 s on 16 vCPUs (Intel Xeon).", "a search for a step's saddles with the learned potential PET-MAD (164 atoms): 2,614 s on 16 vCPUs (AMD EPYC).", "rev-vdW-DF2 search for a saddle and its ends in our DFT code, with the learned potential PET-MAD choosing the steps, 2 runs (164 atoms): 398 to 3,359 s each on 16 vCPUs (AMD EPYC, Intel Xeon).", "rev-vdW-DF2 relaxation of a slab in our DFT code (120 atoms): 53 s on 16 vCPUs (AMD EPYC).", "rev-vdW-DF2 single point on a slab in our DFT code, with a search for lower electronic states, 3 runs (120 to 164 atoms): 85 to 949 s each on 16 vCPUs (AMD EPYC, Intel Xeon).", "r²SCAN+rVV10 single point on a slab in our DFT code, with a search for lower electronic states, 2 runs (120 to 164 atoms): 297 to 356 s each on 16 vCPUs (Intel Xeon).", "optB88-vdW single point on a slab in our DFT code, with a search for lower electronic states, 2 runs (120 to 164 atoms): 55 to 63 s each on 16 vCPUs (AMD EPYC).", "RPBE single point on a slab in our DFT code, with a search for lower electronic states, 2 runs (120 to 164 atoms): 45 to 111 s each on 16 vCPUs (Intel Xeon).", "searches for saddles and their ends with a learned potential, and not DFT (164 atoms): 37 s on one shared H100.", "rev-vdW-DF2 force constants of an adsorbate by finite differences in our DFT code, 8 runs (164 atoms): 769 to 2,032 s each on 16 vCPUs (AMD EPYC, Intel Xeon)."]}